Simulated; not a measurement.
{"material": "amorphous SiO₂/largely crystalline HfO₂ with an oxide layer of 75% Gd and 25% Be", "family": "dipole layers between amorphous silica and largely crystalline hafnia", "design": {"dopant": "Be", "codopant": "Gd", "share": 75}, "added_cations_1e14_per_cm2": {"Be": 1.81, "Gd": 5.44}, "method": "Learned potentials made this structure. NEP89 quenched the two films, and PET-MAD relaxed them, and then, with every mass set to 25 u, melted the middle of the stack at 5000 K, held it at 3200 K for 4.5 ps, cooled it to 1400 K in 9 ps and then to 100 K, and relaxed it. r²SCAN in VASP at 420 eV (PAW, Γ point, dipole correction) then relaxed it for up to 12 steps, towards 0.12 eV/Å. Atoms tagged 0 stayed where the potentials put them, and those tagged 2 moved as one body. A threshold shift is the vacuum step of a blank, which is the same stack with a layer of HfO₂, less this stack's. The learned potential is poor for open 4f shells, so it melted Y in place of Gd, and only the DFT relaxation tells the two apart. There Gd is trivalent, with its 4f electrons held in the core, so their levels are left out of the gap. Our DFT code has no PAW file of Eu, Gd or Yb with 4f in the core, so VASP calculated these cells. The undoped ones are our DFT code's.", "check_against_measurements": "This method missed its check: for six elements, differences between mean shifts were 0.32 V off, where 0.25 was allowed and predicting no change gives 0.44. That supports a large change's direction, and not its size. The other quantities are unchecked. No measured shift was compared for Be. Measured with Gd alone, in other stacks: about −0.35 V from a cap of unknown dose, though +0.11 V without the gate's silicon overlayer (Caraveo-Frescas et al., Applied Physics Letters, 2012).", "limits": "There is no silicon channel, gate metal or fixed charge, and the layer was put at the interface by hand. The potentials have no explicit long-range electrostatics. PET-MAD's energies favour large dipoles more than r²SCAN's do, so it probably exaggerates differences between layers. The slab's free faces can set its gap. The melt's height is fixed by an assumed volume for each oxide, which the added thickness mostly repeats.", "note": "This is one small glass. Its step scatters from glass to glass by 0.6 to 1.2 V, depending on the layer, so only the mean of many is a prediction. A state's shares are of its weight inside VASP's PAW spheres, and another division would give other shares.", "zero_of_the_shifts": "The blank only adds HfO₂ to HfO₂, which should shift nothing, yet its vacuum step lies 0.26 ± 0.05 V from that of the stack with no layer, for an unknown cause. So the zero of these shifts is unsure by about that much, and those from the blank were mostly more negative than the measured ones.", "threshold_shift_of_all_cells_V": {"mean": -0.339, "standard_error": 0.062, "cells": 125, "mean_from_the_stack_with_no_layer": -0.072}, "r2SCAN": {"vacuum_step_hafnia_less_silica_eV": -1.162, "slab_gap_eV": 3.749, "highest_filled_state_shares": {"O": 0.87, "Si": 0.0, "Hf": 0.03, "Gd": 0.1, "Be": 0.0}, "lowest_empty_state_shares": {"O": 0.16, "Si": 0.0, "Hf": 0.84, "Gd": 0.0, "Be": 0.0}, "threshold_shift_V": -0.841, "largest_force_left_eV_per_angstrom": 1.019, "dopants": {"Be": {"effective_coordination_number": 3.26, "oxygen_bond_angstrom": 1.596, "share_of_its_oxygens_on_Si": 0.86, "share_of_its_oxygens_on_Hf": 0.0}, "Gd": {"effective_coordination_number": 5.77, "oxygen_bond_angstrom": 2.337, "share_of_its_oxygens_on_Si": 0.37, "share_of_its_oxygens_on_Hf": 0.63}}, "Si_O_Si_bridges": 42, "oxygens_on_one_Si": 12, "O_O_bonds": 0}, "structure_from_the_learned_potentials": {"cell_angstrom": [10.5, 10.5, 30.0], "elements": "O O Si O Si Si Si O O O O Si O O O O O O O Si O Si O Si O Si Si O O Si O Si O O O O O Si O O Si O Si Si O O Si O O O O Si Si O O O Si O Si O O O O O O O O Si O Si Si O Hf O O Hf O Hf O O Hf O Hf O O O O O Hf Hf O O Hf O O O O Hf O O Hf O O O O O O O Hf Hf O O O O Hf O Hf O Hf Hf O O Hf Hf Hf O O Hf O O Hf O Hf O O O O Hf O Hf O O O O O Gd Gd O O O Gd Gd Gd Gd O O Be Be O O O O O", "tags": "0111000110110110100101010110110110111100010001011111101100011000100111012211111112222121122112112121121111221221212222211222112122222111221121211111111111111111111", "positions_angstrom": [[1.367, 3.552, 9.474], [1.073, 4.434, 12.011], [6.641, 5.2, 10.021], [7.295, 4.502, 11.326], [2.68, 0.043, 7.678], [1.785, 3.06, 7.977], [7.221, 2.867, 6.362], [3.115, 5.008, 18.506], [9.045, 9.94, 11.313], [1.906, 1.447, 7.91], [6.824, 8.597, 11.919], [4.427, 0.113, 14.378], [5.672, 4.278, 9.065], [8.289, 1.028, 14.001], [10.457, 6.719, 14.481], [3.459, 10.0, 9.024], [4.2, 0.832, 12.927], [0.466, 3.497, 7.052], [2.461, 7.602, 9.004], [9.005, 10.302, 14.833], [6.526, 1.433, 5.961], [9.584, 7.494, 13.393], [8.234, 2.994, 7.714], [7.449, 9.8, 11.067], [9.153, 5.465, 6.984], [4.065, 6.402, 11.412], [6.838, 1.18, 13.244], [6.089, 9.77, 7.195], [6.85, 0.657, 11.725], [5.055, 8.134, 15.475], [8.081, 5.749, 9.303], [10.486, 9.269, 11.292], [3.037, 2.793, 11.453], [5.876, 3.805, 6.575], [2.042, 1.651, 13.648], [10.396, 7.8, 12.02], [5.571, 6.165, 10.804], [2.169, 4.028, 10.814], [10.291, 7.312, 8.298], [7.688, 7.738, 7.773], [4.943, 3.433, 7.886], [10.342, 2.063, 12.413], [8.811, 6.591, 8.105], [9.366, 3.856, 6.832], [3.839, 0.305, 6.531], [3.757, 7.993, 11.091], [5.399, 0.698, 6.927], [3.09, 5.326, 10.592], [0.63, 3.667, 14.399], [6.311, 2.644, 13.277], [0.029, 0.499, 14.672], [10.478, 3.593, 12.934], [7.676, 5.025, 12.796], [5.242, 8.067, 8.985], [6.56, 5.013, 13.943], [3.912, 3.466, 13.897], [3.756, 8.474, 9.556], [8.5, 3.417, 5.443], [6.584, 8.789, 8.362], [4.276, 6.773, 16.01], [8.996, 8.885, 14.031], [1.533, 9.385, 7.382], [3.312, 3.668, 7.675], [7.314, 9.8, 9.411], [5.393, 9.017, 16.823], [0.505, 9.265, 9.775], [5.182, 1.82, 8.118], [0.698, 0.922, 13.211], [9.05, 4.258, 13.077], [3.39, 2.247, 12.954], [1.046, 8.33, 8.561], [0.945, 10.16, 12.257], [8.464, 9.625, 23.023], [4.966, 0.561, 24.55], [1.61, 10.44, 17.214], [10.219, 6.278, 16.503], [1.243, 4.74, 20.883], [1.429, 3.904, 19.083], [6.172, 7.6, 19.286], [8.624, 7.225, 20.023], [10.007, 0.803, 20.488], [10.212, 5.493, 22.741], [1.46, 4.374, 23.027], [3.214, 0.237, 22.738], [3.212, 5.485, 22.732], [4.069, 9.044, 14.52], [10.214, 0.242, 22.73], [3.315, 8.034, 18.679], [2.923, 1.375, 17.342], [6.714, 6.961, 24.124], [1.462, 0.559, 24.551], [1.499, 2.829, 17.173], [1.518, 9.235, 18.83], [1.459, 3.001, 24.501], [3.368, 0.018, 18.975], [8.336, 2.472, 17.478], [4.959, 3.003, 24.505], [8.675, 3.621, 19.081], [3.212, 2.959, 22.545], [8.491, 7.159, 16.927], [6.713, 0.777, 20.624], [8.461, 5.813, 24.557], [1.0, 7.716, 20.119], [2.798, 2.497, 19.508], [5.22, 4.968, 20.883], [1.005, 7.658, 17.455], [10.212, 8.216, 22.544], [6.713, 8.214, 22.54], [6.857, 6.058, 20.425], [10.214, 6.963, 24.129], [4.963, 5.812, 24.546], [4.953, 9.961, 20.885], [10.214, 2.966, 22.543], [6.344, 7.666, 14.638], [3.214, 6.958, 24.12], [3.213, 8.21, 22.536], [10.215, 1.709, 24.125], [6.715, 0.242, 22.733], [6.714, 1.707, 24.128], [3.408, 1.03, 20.733], [10.248, 5.161, 18.684], [8.464, 0.56, 24.551], [1.463, 9.624, 23.022], [3.214, 1.708, 24.129], [10.312, 6.34, 20.628], [1.458, 0.07, 20.802], [8.463, 8.255, 24.497], [2.807, 6.597, 17.392], [4.962, 8.253, 24.494], [8.465, 3.001, 24.499], [4.963, 4.37, 23.026], [6.714, 5.489, 22.735], [8.464, 4.376, 23.029], [3.886, 0.962, 15.621], [8.175, 2.057, 20.259], [8.492, 4.776, 20.889], [1.465, 8.253, 24.495], [4.964, 9.624, 23.022], [6.67, 10.422, 18.785], [4.999, 9.108, 18.844], [1.465, 5.812, 24.552], [8.406, 10.081, 20.975], [6.708, 2.963, 22.548], [10.462, 2.521, 19.451], [9.13, 4.623, 16.157], [4.828, 3.718, 19.17], [10.145, 2.59, 16.112], [6.07, 0.261, 14.444], [10.076, 10.029, 18.981], [6.08, 3.464, 15.854], [7.058, 5.367, 16.15], [8.298, 8.784, 18.403], [6.517, 1.417, 16.637], [2.41, 5.117, 14.175], [5.147, 2.04, 20.62], [8.178, 6.666, 12.98], [6.917, 7.805, 13.205], [5.704, 3.617, 14.299], [8.473, 10.289, 16.329], [6.917, 4.792, 18.712], [1.665, 5.506, 16.167], [4.856, 1.986, 17.847], [3.757, 6.203, 12.955]]}, "structure_after_r2SCAN": {"cell_angstrom": [10.5, 10.5, 30.0], "elements": "O O Si O Si Si Si O O O O Si O O O O O O O Si O Si O Si O Si Si O O Si O Si O O O O O Si O O Si O Si Si O O Si O O O O Si Si O O O Si O Si O O O O O O O O Si O Si Si O Hf O O Hf O Hf O O Hf O Hf O O O O O Hf Hf O O Hf O O O O Hf O O Hf O O O O O O O Hf Hf O O O O Hf O Hf O Hf Hf O O Hf Hf Hf O O Hf O O Hf O Hf O O O O Hf O Hf O O O O O Gd Gd O O O Gd Gd Gd Gd O O Be Be O O O O O", "tags": "0111000110110110100101010110110110111100010001011111101100011000100111012211111112222121122112112121121111221221212222211222112122222111221121211111111111111111111", "positions_angstrom": [[1.367, 3.552, 9.474], [1.269, 4.284, 12.092], [6.654, 5.172, 10.02], [7.334, 4.374, 11.256], [2.68, 0.043, 7.678], [1.785, 3.06, 7.977], [7.221, 2.867, 6.362], [3.6, 5.331, 18.24], [9.147, 9.855, 11.344], [1.906, 1.447, 7.91], [6.89, 8.707, 11.894], [4.774, 0.051, 14.1], [5.672, 4.278, 9.065], [8.704, 0.738, 13.705], [10.631, 6.396, 14.314], [3.459, 10.0, 9.024], [4.525, 0.796, 12.66], [0.466, 3.497, 7.052], [2.461, 7.602, 9.004], [9.442, 10.164, 14.666], [6.526, 1.433, 5.961], [9.839, 7.298, 13.273], [8.234, 2.994, 7.714], [7.557, 9.87, 11.028], [9.153, 5.465, 6.984], [4.084, 6.369, 11.434], [7.218, 1.078, 13.183], [6.089, 9.77, 7.195], [7.083, 0.852, 11.578], [5.477, 8.251, 15.326], [8.081, 5.749, 9.303], [10.603, 9.217, 11.294], [3.27, 2.792, 11.247], [5.876, 3.805, 6.575], [2.356, 1.677, 13.428], [10.623, 7.712, 11.921], [5.622, 6.139, 10.854], [2.26, 4.006, 10.78], [10.291, 7.312, 8.298], [7.688, 7.738, 7.773], [4.943, 3.433, 7.886], [10.571, 1.971, 12.295], [8.811, 6.591, 8.105], [9.366, 3.856, 6.832], [3.839, 0.305, 6.531], [3.78, 7.961, 11.091], [5.399, 0.698, 6.927], [3.119, 5.34, 10.538], [0.621, 3.415, 14.458], [6.828, 2.469, 13.89], [0.451, 0.344, 14.506], [10.594, 3.456, 12.95], [7.841, 4.967, 12.66], [5.242, 8.067, 8.985], [6.753, 4.984, 13.816], [4.327, 3.369, 13.673], [3.756, 8.474, 9.556], [8.5, 3.417, 5.443], [6.584, 8.789, 8.362], [4.829, 6.901, 15.985], [9.377, 8.689, 14.003], [1.533, 9.385, 7.382], [3.312, 3.668, 7.675], [7.314, 9.8, 9.411], [5.867, 9.241, 16.566], [0.505, 9.265, 9.775], [5.182, 1.82, 8.118], [1.019, 0.886, 13.057], [9.2, 4.178, 12.911], [3.72, 2.212, 12.713], [1.046, 8.33, 8.561], [1.178, 10.102, 12.122], [8.972, 9.781, 22.569], [5.474, 0.716, 24.096], [1.869, 10.893, 16.932], [10.566, 6.394, 16.429], [1.733, 4.868, 20.47], [1.962, 4.166, 18.612], [6.597, 7.811, 19.054], [9.087, 7.388, 19.783], [10.467, 1.134, 20.1], [10.72, 5.648, 22.288], [1.968, 4.529, 22.573], [3.722, 0.393, 22.285], [3.72, 5.64, 22.278], [4.362, 9.004, 14.37], [10.722, 0.398, 22.277], [3.733, 8.293, 18.388], [3.45, 1.582, 17.009], [7.222, 7.116, 23.67], [1.97, 0.715, 24.098], [2.279, 3.156, 16.681], [1.942, 9.503, 18.461], [1.967, 3.157, 24.047], [3.771, 0.2, 18.602], [8.653, 2.446, 17.191], [5.467, 3.158, 24.051], [9.142, 3.934, 18.481], [3.72, 3.114, 22.091], [8.912, 7.451, 16.654], [7.223, 1.1, 20.242], [8.969, 5.968, 24.104], [1.401, 8.007, 19.74], [3.249, 2.724, 19.097], [5.725, 5.082, 20.469], [1.42, 7.993, 17.084], [10.72, 8.371, 22.09], [7.221, 8.37, 22.086], [7.334, 6.234, 20.108], [10.722, 7.118, 23.675], [5.471, 5.967, 24.092], [5.435, 10.212, 20.499], [10.722, 3.122, 22.09], [6.723, 7.666, 14.492], [3.722, 7.113, 23.666], [3.721, 8.366, 22.082], [10.723, 1.865, 23.671], [7.223, 0.397, 22.279], [7.222, 1.863, 23.675], [3.894, 1.281, 20.327], [10.813, 5.525, 18.388], [8.972, 0.715, 24.097], [1.971, 9.78, 22.568], [3.722, 1.863, 23.675], [10.808, 6.533, 20.271], [1.925, 0.387, 20.406], [8.971, 8.41, 24.043], [3.211, 6.879, 17.122], [5.47, 8.408, 24.04], [8.973, 3.157, 24.045], [5.471, 4.525, 22.572], [7.222, 5.644, 22.281], [8.972, 4.532, 22.575], [4.31, 0.985, 15.308], [8.71, 2.32, 19.792], [9.002, 4.916, 20.44], [1.973, 8.408, 24.041], [5.472, 9.779, 22.569], [7.123, 10.619, 18.478], [5.451, 9.318, 18.574], [1.973, 5.967, 24.099], [8.92, 10.352, 20.556], [7.216, 3.118, 22.094], [10.931, 2.766, 18.722], [9.378, 4.747, 16.476], [5.347, 3.952, 18.589], [10.769, 2.018, 16.366], [6.414, -0.006, 14.15], [10.537, 10.385, 18.607], [6.092, 3.877, 15.998], [7.314, 5.734, 15.956], [8.759, 9.018, 18.238], [6.913, 1.501, 16.275], [2.552, 4.775, 14.219], [5.634, 2.275, 20.166], [8.372, 6.612, 12.757], [7.151, 7.772, 13.034], [5.901, 3.676, 14.386], [8.99, 10.409, 16.174], [7.39, 5.089, 18.346], [2.01, 5.703, 16.06], [5.333, 1.984, 17.581], [3.771, 6.073, 12.963]]}, "run_times": ["melt and quench of 2 cells with the learned potential PET-MAD, 64 runs (163 atoms): 2,070 to 7,181 s each on 4 vCPUs (AMD EPYC, Intel Xeon).", "r²SCAN relaxation in VASP, 127 runs (163 atoms): 736 to 7,932 s each on 16 vCPUs (AMD EPYC, Intel Xeon).", "HSE06 single point in VASP, 4 runs (163 atoms): 1,262 to 3,246 s each on 16 vCPUs (AMD EPYC)."]}